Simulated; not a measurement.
{"formula": "Na2Mg(H2P2O7)2·4H2O", "space_group": "P2_1/m", "property": "electric field gradients and quadrupole couplings", "method": {"name": "r²SCAN+rVV10", "program": "dft", "known_error": "In our tests on 74 crystals, 83 quadrupole couplings of various elements lay typically 10% from the measured ones, and within 25% four times in five, though small ones can be far off."}, "notes": ["The gradients are for atoms at rest. Vzz is the tensor's principal value of largest size. A coupling is the size of eQVzz/h, for the isotope's tabulated quadrupole moment Q (Stone, IAEA, INDC(NDS)-0833, 2021). A site's number counts its element's sites in the structure's order.", "Our tests had no ²H. Where water or a CH₃, NH₃ or NH₄ group turns, a measured coupling is an average, and can be far smaller.", "The remaining notes are on the crystal's structure and ground state.", "The gap in r²SCAN+rVV10 is typically 20 to 30% too narrow, by our tests."], "caution": "Some of these results are doubtful; see the notes after them.", "structure": {"cell": {"a": 7.871, "b": 11.446, "c": 8.982, "beta": 113.98}, "sites": [["Na", "2e", 0.0174, 0.25, 0.0547], ["Na", "2e", 0.7692, 0.25, 0.5905], ["Mg", "2e", 0.4802, 0.25, 0.2387], ["H", "4f", 0.0622, 0.1832, 0.3776], ["H", "4f", 0.1227, 0.1817, 0.798], ["H", "4f", 0.1637, 0.5179, 0.8317], ["H", "4f", 0.2461, 0.505, 0.3686], ["H", "4f", 0.3821, 0.1822, 0.4825], ["H", "4f", 0.3727, 0.6836, 0.9656], ["P", "4f", 0.2997, 0.5117, 0.1459], ["P", "4f", 0.2985, 0.4993, 0.6614], ["O", "2e", 0.0527, 0.25, 0.8042], ["O", "2e", 0.4447, 0.25, 0.4601], ["O", "2e", 0.5543, 0.25, 0.0428], ["O", "2e", 1.009, 0.25, 0.3078], ["O", "4f", 0.1494, 0.0283, 0.7301], ["O", "4f", 0.1962, 0.5803, 0.9921], ["O", "4f", 0.2475, 0.5632, 0.2834], ["O", "4f", 0.2536, 0.0734, 0.5101], ["O", "4f", 0.2859, 0.119, 0.139], ["O", "4f", 0.3224, 0.6268, 0.6409], ["O", "4f", 0.4861, 0.0495, 0.8038]], "relaxed_in": "r²SCAN+rVV10", "starting_structure": "a measured one from the Crystallography Open Database"}, "values": {"sites": {"Na1": {"Vzz_1e21_V_per_m2": -1.21, "asymmetry": 0.22, "Vzz_axis": "towards a neighbouring O", "isotope": "23Na", "quadrupole_coupling_size_MHz": 3.04, "highest_NQR_line_MHz": 1.53}, "Na2": {"Vzz_1e21_V_per_m2": -1.53, "asymmetry": 0.49, "Vzz_axis": "towards a neighbouring O", "isotope": "23Na", "quadrupole_coupling_size_MHz": 3.86, "highest_NQR_line_MHz": 2.0}, "Mg": {"Vzz_1e21_V_per_m2": 0.24, "asymmetry": 0.52, "isotope": "25Mg", "quadrupole_coupling_size_MHz": 1.14, "highest_NQR_line_MHz": 0.326}, "H1": {"Vzz_1e21_V_per_m2": 3.98, "asymmetry": 0.13, "isotope": "2H", "quadrupole_coupling_size_MHz": 0.275, "highest_NQR_line_MHz": 0.215}, "H2": {"Vzz_1e21_V_per_m2": 3.91, "asymmetry": 0.12, "isotope": "2H", "quadrupole_coupling_size_MHz": 0.27, "highest_NQR_line_MHz": 0.211}, "H3": {"Vzz_1e21_V_per_m2": 2.16, "asymmetry": 0.11, "isotope": "2H", "quadrupole_coupling_size_MHz": 0.149, "highest_NQR_line_MHz": 0.116}, "H4": {"Vzz_1e21_V_per_m2": 2.23, "asymmetry": 0.16, "isotope": "2H", "quadrupole_coupling_size_MHz": 0.154, "highest_NQR_line_MHz": 0.122}, "H5": {"Vzz_1e21_V_per_m2": 3.28, "asymmetry": 0.12, "isotope": "2H", "quadrupole_coupling_size_MHz": 0.227, "highest_NQR_line_MHz": 0.177}, "H6": {"Vzz_1e21_V_per_m2": 3.74, "asymmetry": 0.13, "isotope": "2H", "quadrupole_coupling_size_MHz": 0.259, "highest_NQR_line_MHz": 0.203}, "P1": {"Vzz_1e21_V_per_m2": 5.58, "asymmetry": 0.97}, "P2": {"Vzz_1e21_V_per_m2": 5.47, "asymmetry": 0.75}, "O1": {"Vzz_1e21_V_per_m2": -14.1, "asymmetry": 0.82, "isotope": "17O", "quadrupole_coupling_size_MHz": 8.73, "highest_NQR_line_MHz": 2.38}, "O2": {"Vzz_1e21_V_per_m2": -12.3, "asymmetry": 0.81, "isotope": "17O", "quadrupole_coupling_size_MHz": 7.63, "highest_NQR_line_MHz": 2.08}, "O3": {"Vzz_1e21_V_per_m2": -14.8, "asymmetry": 0.69, "isotope": "17O", "quadrupole_coupling_size_MHz": 9.19, "highest_NQR_line_MHz": 2.56}, "O4": {"Vzz_1e21_V_per_m2": -15.4, "asymmetry": 0.77, "isotope": "17O", "quadrupole_coupling_size_MHz": 9.51, "highest_NQR_line_MHz": 2.61}, "O5": {"Vzz_1e21_V_per_m2": 11.1, "asymmetry": 0.74, "isotope": "17O", "quadrupole_coupling_size_MHz": 6.84, "highest_NQR_line_MHz": 1.89}, "O6": {"Vzz_1e21_V_per_m2": 8.1, "asymmetry": 0.19, "isotope": "17O", "quadrupole_coupling_size_MHz": 5.01, "highest_NQR_line_MHz": 1.49}, "O7": {"Vzz_1e21_V_per_m2": 11.3, "asymmetry": 0.75, "isotope": "17O", "quadrupole_coupling_size_MHz": 7.0, "highest_NQR_line_MHz": 1.93}, "O8": {"Vzz_1e21_V_per_m2": 8.25, "asymmetry": 0.14, "isotope": "17O", "quadrupole_coupling_size_MHz": 5.11, "highest_NQR_line_MHz": 1.53}, "O9": {"Vzz_1e21_V_per_m2": 8.59, "asymmetry": 0.14, "isotope": "17O", "quadrupole_coupling_size_MHz": 5.32, "highest_NQR_line_MHz": 1.59}, "O10": {"Vzz_1e21_V_per_m2": 8.09, "asymmetry": 0.16, "isotope": "17O", "quadrupole_coupling_size_MHz": 5.01, "highest_NQR_line_MHz": 1.5}, "O11": {"Vzz_1e21_V_per_m2": 12.8, "asymmetry": 0.42, "isotope": "17O", "quadrupole_coupling_size_MHz": 7.93, "highest_NQR_line_MHz": 2.31}}}, "ground_state": {"method": "r²SCAN+rVV10", "program": "dft", "energy_above_hull_meV_per_atom": 13, "magnetic_order": "none"}, "notes_on_the_results": {"notes": ["Where the asymmetry is near 1, Vzz's sign and axis say little."]}, "run_times": {"this_property": ["r²SCAN+rVV10 single point with electric field gradients (74 atoms, 60 k-points): 37 s on 16 vCPUs (AMD EPYC)."]}}